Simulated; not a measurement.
{"reaction": "Nb(NtBu)Me3 → Nb(NtBu)Me2 + Me", "what": "Loss of Me from (tert-butylimido)trimethylniobium as a radical, in the gas", "ligands": {"NtBu": "tert-butylimido", "Me": "methyl"}, "about": "Each species is calculated as one uncharged molecule in vacuum, in its lowest form found, whatever its form in a real solid, liquid or vapour. Molecules are chosen to fill series, and some have never been made.", "series": ["Loss of Me from M(NtBu)Me3 as a radical, in the gas", "Loss of X from Nb(NtBu)X3 as a radical, in the gas"], "method": {"program": "The DFT code, in Gaussian basis sets, with all electrons and scalar relativity (X2C).", "structures": "Shapes, conformers and spins were searched with the learned potential OrbMol-v2. The lowest few of each spin were then relaxed in PBE0-D3(BJ), which also gave the harmonic vibrations. That used x2c-TZVPPall on C and H, and the energies' basis on other atoms.", "energies": "Single points on those structures, each with a search for lower electronic states, in x2c-TZVPPall (quadruple zeta from K on) with added diffuse functions, and with no counterpoise correction. Open shells are unrestricted, and so is a singlet where that lowers it. Each species has the spin that is lowest in ωB97M-V, which is the main method. ωB97M(2) is a double hybrid. Its second-order term can fail badly for a partly filled d shell, above all in the first row.", "CCSD(T)": "On restricted Hartree–Fock orbitals, in x2c-TZVPPall, plus MP2's change on going to x2c-QZVPPall with added diffuse functions. Hf to Hg instead have cc-pwCVTZ-PP and cc-pwCVQZ-PP, with core potentials. The valence is correlated, with any shells just under it, and the rest is frozen. It isn't extrapolated to a complete basis.", "thermal_terms": "An ideal gas at 1 bar, of rigid rotors with PBE0-D3(BJ)'s unscaled harmonic vibrations. The entropy of modes under about 100 cm⁻¹ is damped by Grimme's formula. Only one conformer counts, so entropies and free energies of floppy molecules are rough. All the methods share these terms, and the spin–orbit shift.", "charges_and_bond_orders": "Intrinsic charges and spin populations come from the DFT code's own form of intrinsic atomic orbitals, and bond orders are Wiberg–Mayer indices in similar orbitals.", "spin_orbit_coupling": "Its shift is that of self-consistent two-component PBE0, in a triple-zeta basis with spin–orbit core potentials on heavy atoms. A light degenerate radical has its first-order lowering instead, and a free F, Cl or Br atom has its hydride's shift plus that lowering (an atom's from the DFT code's built-in PBE atom)."}, "check_against_measurements": "This reaction counts as unchecked, as the check had too few cases like it. On 30 measured transition metals' bond enthalpies (nearly all to F, Cl or methyl, and none of them to Zr or Hf), ωB97M-V is off by a mean of 18 kJ/mol (4.8%), and passes the marks that were set beforehand.", "check_of_the_search": "Of 139 random reactions that were searched again, with 2.5 times the effort and other random starts, 0 of 263 species and 2 of 32 saddles came out over 4 kJ/mol lower. The largest fall in a barrier was 41 kJ/mol (13%). The reaction enthalpies moved by a mean of 0.1 kJ/mol (0.04%). That leaves out 1 whose repeat hadn't ended.", "products_less_reactants": {"enthalpy_at_298_K_kJ_per_mol": {"ωB97M-V": 305.1, "PBE0-D3(BJ)": 299.2, "r²SCAN-D4": 287.8, "ωB97M(2)": 308.6, "CCSD(T)": 304.8}, "agreement": "The 5 values agree on its sign. They span 21 kJ/mol, or 7% of ωB97M-V's.", "its_parts_kJ_per_mol": {"ωB97M-V electronic energy": 315.9, "spin–orbit shift": -0.1, "PBE0-D3(BJ) zero-point energy": -14.3, "heating to 298 K": 3.5}, "PBE0-D3(BJ)_entropy_at_298_K_J_per_mol_K": 162, "ωB97M-V_Gibbs_energy_at_1_bar_kJ_per_mol": {"298 K": 257, "500 K": 223, "700 K": 189}, "D3(BJ)_dispersion's_part_of_PBE0's_value_kJ_per_mol": 9.6}, "the_broken_bond_in_PBE0-D3(BJ)": {"ligand": "Me", "distances_Å": {"Nb–C": 2.161}, "bond_order": 0.88, "relaxed_force_constant_N_per_m": 200, "ligand's_intrinsic_charge_e": -0.36, "ligand's_Bader_charge_e": -0.49, "electronic_energy_to_part_the_unrelaxed_fragments_kJ_per_mol": 350, "their_relaxation_afterwards_kJ_per_mol": {"the rest": -4, "the ligand": -36}}, "ceilings_on_the_rate": {"method": "A rough ceiling, as no path was searched: the equilibrium constant, times the rate at which the two products would rejoin if every collision of hard spheres 5 Å across did so, and at most kT/h. A barrier to rejoining, a change of spin or the need to line up makes the real rate lower, perhaps by powers of ten. It's the forward rate alone, in the high-pressure limit, so a small molecule at a reactor's pressure can be far slower, and a surface far faster. The rates aren't checked against measurements, and an error of 10 kJ/mol changes one 8-fold at 300 °C. The methods share their entropies, whose error can be tenfold too, and isn't in the spread.", "200 °C": {"log10_of_the_rate_per_s": {"ωB97M-V": -15.1, "PBE0-D3(BJ)": -14.4, "r²SCAN-D4": -13.2, "ωB97M(2)": -15.4, "CCSD(T)": -15.0}, "spread_across_methods_in_powers_of_ten": 2.3, "in_ωB97M-V": {"set_by": "the products' parting", "ΔH_kJ_per_mol": 304, "log10_of_the_prefactor_of_exp(−ΔH/RT)_per_s": 18.5}}, "300 °C": {"log10_of_the_rate_per_s": {"ωB97M-V": -9.2, "PBE0-D3(BJ)": -8.6, "r²SCAN-D4": -7.6, "ωB97M(2)": -9.5, "CCSD(T)": -9.2}, "spread_across_methods_in_powers_of_ten": 1.9, "in_ωB97M-V": {"set_by": "the products' parting", "ΔH_kJ_per_mol": 304, "log10_of_the_prefactor_of_exp(−ΔH/RT)_per_s": 18.5}}, "400 °C": {"log10_of_the_rate_per_s": {"ωB97M-V": -5.1, "PBE0-D3(BJ)": -4.6, "r²SCAN-D4": -3.7, "ωB97M(2)": -5.3, "CCSD(T)": -5.0}, "spread_across_methods_in_powers_of_ten": 1.6, "in_ωB97M-V": {"set_by": "the products' parting", "ΔH_kJ_per_mol": 303, "log10_of_the_prefactor_of_exp(−ΔH/RT)_per_s": 18.4}}}, "species": [{"species": "Nb(NtBu)Me3", "name": "(tert-butylimido)trimethylniobium", "formula": "C7H18NNb", "spin": "singlet", "starts_relaxed": {"by the learned potential": 32, "by DFT, until clearly higher": 2}, "in_PBE0-D3(BJ)": {"bonds_to_the_centre": [{"ligand": "NtBu", "count": 1, "distances_Å": {"Nb–N": 1.733}, "bond_order": 2.23, "relaxed_force_constant_N_per_m": 731, "ligand's_intrinsic_charge_e": -0.26}, {"ligand": "Me", "count": 3, "distances_Å": {"Nb–C": 2.161}, "bond_order": 0.88, "relaxed_force_constant_N_per_m": 200, "ligand's_intrinsic_charge_e": -0.36}], "angles_degrees": {"C–Nb–C": [114], "C–Nb–N": [105]}, "centre's_charge_e": {"intrinsic": 1.33, "Bader": 2.19}, "dipole_moment_D": 0.06, "highest_filled_level_eV": -7.07, "orbital_gap_eV": 6.1, "zero_point_energy_kJ_per_mol": 602.4, "entropy_at_298_K_J_per_mol_K": 513, "strongest_harmonic_infrared_bands_[cm⁻¹,km/mol]": [[548, 105], [623, 72], [1329, 330], [3047, 74], [3130, 75]], "atoms_Å": "Nb 0.000 0.000 0.000; C 0.703 3.269 -2.070; C 1.301 2.787 -0.750; C 0.996 3.787 0.363; C 2.811 2.602 -0.892; N 0.713 1.525 -0.410; H -0.377 3.385 -1.977; H 1.133 4.231 -2.358; H 0.905 2.547 -2.863; H 1.407 3.437 1.311; H -0.082 3.908 0.479; H 1.432 4.762 0.134; H 3.031 1.874 -1.674; H 3.237 2.240 0.045; H 3.291 3.548 -1.151; C -2.111 0.415 0.196; H -2.539 0.818 -0.727; H -2.639 -0.516 0.441; H -2.308 1.139 0.993; C 0.484 -1.298 -1.658; H 0.070 -2.297 -1.467; H 1.564 -1.397 -1.799; H 0.061 -0.927 -2.597; C 0.952 -0.570 1.853; H 0.809 0.178 2.638; H 2.030 -0.709 1.722; H 0.525 -1.521 2.202"}}, {"species": "Nb(NtBu)Me2", "name": "(tert-butylimido)dimethylniobium", "formula": "C6H15NNb", "spin": "doublet", "⟨S²⟩_in_ωB97M-V": 0.756, "starts_relaxed": {"by the learned potential": 32, "by DFT, until clearly higher": 2}, "in_PBE0-D3(BJ)": {"bonds_to_the_centre": [{"ligand": "NtBu", "count": 1, "distances_Å": {"Nb–N": 1.732}, "bond_order": 2.27, "relaxed_force_constant_N_per_m": 721, "ligand's_intrinsic_charge_e": -0.26}, {"ligand": "Me", "count": 2, "distances_Å": {"Nb–C": 2.157}, "bond_order": 0.88, "relaxed_force_constant_N_per_m": 185, "ligand's_intrinsic_charge_e": -0.37}], "angles_degrees": {"C–Nb–C": [119], "C–Nb–N": [106]}, "centre's_charge_e": {"intrinsic": 1.01, "Bader": 1.75}, "centre's_intrinsic_spin_population": 1.12, "dipole_moment_D": 0.81, "highest_filled_level_eV": -5.09, "orbital_gap_eV": 3.69, "zero_point_energy_kJ_per_mol": 509.9, "entropy_at_298_K_J_per_mol_K": 480, "strongest_harmonic_infrared_bands_[cm⁻¹,km/mol]": [[601, 45], [1318, 324], [3047, 78], [3130, 74], [3135, 62]], "atoms_Å": "Nb 0.000 0.000 0.000; C -3.657 -1.218 0.135; C -2.436 -1.981 -0.377; C -2.620 -2.340 -1.850; C -2.221 -3.246 0.452; N -1.282 -1.139 -0.246; H -3.520 -0.944 1.182; H -3.802 -0.304 -0.443; H -4.556 -1.832 0.049; H -2.760 -1.436 -2.445; H -1.741 -2.866 -2.225; H -3.494 -2.983 -1.982; H -1.339 -3.783 0.101; H -2.074 -2.990 1.502; H -3.086 -3.909 0.372; C 0.244 0.190 2.135; H 0.632 1.187 2.382; H -0.625 -0.007 2.762; H 1.024 -0.543 2.404; C -0.515 1.756 -1.142; H -1.573 1.949 -1.320; H -0.073 2.647 -0.677; H -0.030 1.621 -2.124"}}, {"species": "Me", "name": "methyl radical", "formula": "CH3", "smiles": "[CH3]", "spin": "doublet", "⟨S²⟩_in_ωB97M-V": 0.753}], "run_times": ["search over shapes, conformers and spins, with the learned potential OrbMol-v2, 3 runs (4 to 27 atoms): 14 to 192 s each on 4 vCPUs (AMD EPYC).", "PBE0-D3(BJ) relaxations and vibrations, in the DFT code (27 atoms): 266 s on 16 vCPUs (AMD EPYC).", "single points in four functionals, with PBE0's charges and bond orders, in the DFT code (27 atoms): 136 s on 16 vCPUs (AMD EPYC).", "PBE0-D3(BJ) relaxations and vibrations, in the DFT code (23 atoms): 826 s on 8 vCPUs (AMD EPYC).", "single points in four functionals, with PBE0's charges and bond orders, in the DFT code (23 atoms): 350 s on 8 vCPUs (AMD EPYC).", "PBE0-D3(BJ) relaxations and vibrations, in the DFT code (4 atoms): 14 s on 4 vCPUs (Intel Xeon).", "single points in four functionals, with PBE0's charges and bond orders, in the DFT code (4 atoms): 15 s on 4 vCPUs (AMD EPYC).", "PBE0 single points without and with spin–orbit coupling, in the DFT code, 2 runs (23 to 27 atoms): 31 to 150 s each on 8 vCPUs (AMD EPYC).", "CCSD(T) in a triple-zeta basis, and MP2 in a quadruple-zeta one, in the DFT code, 2 runs (23 to 27 atoms): 30 to 84 s each on one H200.", "PBE0 single points without and with spin–orbit coupling, in the DFT code (4 atoms): 3 s on 4 vCPUs (AMD EPYC).", "CCSD(T) in a triple-zeta basis, and MP2 in a quadruple-zeta one, in the DFT code (4 atoms): 4 s on 4 vCPUs (AMD EPYC).", "PBE0-D3(BJ) single points of the two unrelaxed fragments, in the DFT code (23 atoms): 25 s on 8 vCPUs (AMD EPYC)."]}